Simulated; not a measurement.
{"formula": "Sr4Sn3O10", "space_group": "I4/mmm", "property": "vacancy", "of": {"defect": "Sn vacancy", "charge": 0}, "method": {"name": "r²SCAN supercell, relaxed in a fixed cell", "program": "dft", "known_error": "In 25 pure metals the vacancy's energy was 0.3 eV from the measured one on average and up to 1.1 eV off, and five vacancies other than O's in compounds with a gap were 0.2 to 1.1 eV too low; no alloy or metallic compound was checked, and of magnetic compounds only two oxides, whose O vacancies were 0.3 and 0.9 eV too high."}, "notes": ["Only the neutral defect was calculated, though in a crystal with a gap a charged one may cost less.", "An element's sites are numbered in the order in which the structure lists them.", "The values leave out spin–orbit coupling.", "The remaining notes are on the crystal's structure and ground state.", "The gap in r²SCAN is typically 20 to 30% too narrow, by our tests."], "structure": {"cell": {"a": 4.063, "c": 28.78}, "sites": [["Sr", "4e", 0, 0, 0.2963], ["Sr", "4e", 0, 0, 0.4304], ["Sn", "2a", 0, 0, 0], ["Sn", "4e", 0, 0, 0.1416], ["O", "4c", 0, 0.5, 0], ["O", "4e", 0, 0, 0.0706], ["O", "4e", 0, 0, 0.2126], ["O", "8g", 0, 0.5, 0.14]], "relaxed_in": "r²SCAN", "starting_structure": "a calculated one from the Open Quantum Materials Database"}, "values": {"formation_energy_with_its_atom_put_in_its_element_eV": null, "element_as": null, "change_of_net_moment_muB": null}, "ground_state": {"method": "r²SCAN", "program": "dft", "energy_above_hull_meV_per_atom": 20, "magnetic_order": "none"}, "notes_on_the_results": {"notes": ["Its energy isn't settled. The crystal itself has a lower form, into which the defect lets it relax. With the atom put back, the supercell of 136 atoms relaxes to 19 meV per atom under the crystal, or 2.64 eV in all. There O has moved furthest, by 0.38 Å, and to within 0.1 Å the space group is P2_1/c. In a supercell of 136 atoms that repeats every 11.5 Å, the calculation gave 10.09 eV for the vacancy on Sn2, against grey Sn (space group Fd-3m). The vacancy is set against the supercell relaxed without it, which lies 2.64 eV under the undistorted crystal. A lone vacancy's energy in this crystal may be very different, so nothing here counts as a value. A learned potential (PET-OMat) finds the crystal itself ready to distort, as DFT does, so DFT started from the undistorted crystal. There was no general search for other minima, and one may be lower. 14 further starting structures for DFT had a new bond or two between the vacancy's anions, or one anion moved into the empty site. One of the first kind gave the lowest form. Its lead over the other forms may include the crystal's own gain."]}, "run_times": {"this_property": ["The learned potential PET-OMat, relaxations of a supercell with a vacancy (135 atoms, 2 defect positions): 4.7 min on 16 vCPUs (AMD EPYC).", "r²SCAN relaxation in a fixed cell, 20 runs (4 k-points): from 53 s (135 atoms, 9 steps) to 5.0 min (135 atoms, 32 steps) on 16 vCPUs, summing to 42 min.", "r²SCAN single point, 36 runs: from 45 s to 1.7 min (both of those: 135 atoms, 4 k-points, spin-polarised) on 16 vCPUs (AMD EPYC), summing to 42 min.", "r²SCAN single point, 2 runs (17 atoms): 12 s (32 k-points) and 12 s (96 k-points) on 4 vCPUs (AMD EPYC).", "Together these used 24 vCPU-hours.", "Its runs, timed or not, include those on the perfect crystal, but not any shared ones behind its element's energy."]}}